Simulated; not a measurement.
{"formula": "PrMgNi4", "space_group": "F-43m", "property": "optical response and colour of a metal", "method": {"name": "r²SCAN", "program": "our DFT code", "known_error": "In our tests on 21 metals, its reflectance near 633 nm missed the measured one by 4 percentage points in the median, but by 19 to 28 in copper, TiN and AuAl₂, and in an earlier test by 38 in VN."}, "notes": ["The spectrum is that of independent particles, without local fields or spin–orbit coupling. The free electrons' damping isn't calculated, but taken as 0.1 eV. The transitions between bands are smeared by 0.1 eV, and their lifetimes, which would smooth peaks and dips, are left out.", "A reflectance is a flat surface's at normal incidence, and the colour is that of its mirror reflection in daylight. They and ε are means over polarisations. The film is free-standing and has that mean ε, and the sunlight is AM1.5G. The sphere is far smaller than the wavelength, and a value for a range is a mean over photon energy.", "These are the figures of the magnetic order that is given, and can change much with that order. The plasma energy and colour can be far off if the moments are false. The 4f electrons of Pr are held in the core, so every transition from or to them is missing.", "The lowest plasmon is taken as the first energy at which ε₁ rises through zero with an ε₂ under 2, or under 5 if that zero is sharp. The strongest peak of energy loss can lie far higher. Over 8 eV ε₁ often grazes zero, so the plasmon can be many eV wide, and another zero could have counted. Its energy hasn't been tested against measurement.", "The remaining notes are on the crystal's structure and ground state.", "Pr is calculated as trivalent, with its 4f electrons held in the core, so their moment and levels are left out. Its PAW file is pslibrary's, regenerated with an added f projector that was set by agreement with VASP."], "caution": "The crystal's structure or ground state is in some doubt; see the notes after the results.", "values": {"unscreened_plasma_energy_of_free_electrons_eV": 3.29, "lowest_plasmon_eV": 10.79, "interband_onset_eV": null, "reflectance_percent": {"450 nm": 47, "550 nm": 55, "633 nm": 65, "650 nm": 66}, "permittivity_at_633_nm": {"ε1": -10, "ε2": 19}, "interband_ε2": {"0.5 eV": 66, "0.75 eV": 65, "1 eV": 53, "1.25 eV": 32, "1.5 eV": 30, "2 eV": 17, "3 eV": 11, "5 eV": 10}, "plasmonic_quality_−ε1/ε2_at_633_nm": 0.54, "colour_CIELAB": {"L*": 80, "a*": 3, "b*": 9, "C*": 9}, "sunlight_absorbed_by_an_opaque_piece_percent": 39, "daylight_through_a_10_nm_film_percent": 28, "absorption_of_a_small_sphere_in_water_um2_per_um3": {"400 to 700 nm": 19, "700 to 1350 nm": 4.3}, "mean_interband_ε2_from_800_to_2500_nm": 49}, "structure": {"cell": {"a": 7.058}, "sites": [["Pr", "4a", 0, 0, 0], ["Mg", "4c", 0.25, 0.25, 0.25], ["Ni", "16e", 0.6231, 0.6231, 0.6231]], "relaxed_in": "r²SCAN", "starting_structure": "a calculated one from the Materials Project"}, "ground_state": {"method": "r²SCAN", "program": "our DFT code", "energy_above_hull_meV_per_atom": 0, "magnetic_order_without_4f_moments": "ferromagnetic", "kind_of_order_is_decided_in_this_method": false}, "notes_on_the_results": {"notes": ["The mean ε₁ first rises through zero at 0.40 eV, but with an ε₂ of 73 that is too damped to count as a plasmon. The lowest zero that is sharp, or has little loss, is the plasmon at 10.79 eV.", "The mean ε₂ of the transitions between bands is already over 1 at 0.3 eV, the lowest energy that is looked at, so no onset is given. A clear window, in which it stays under 1 just above the plasmon, is looked for only where the plasmon lies under 5 eV.", "The absorption of a small sphere of it in water has no strong, clear peak between 0.5 and 5 eV, but rises to 53 μm² per μm³ by 5 eV. The sphere's plasmon needs ε₁ near −3.5 and a small ε₂.", "The remaining notes are on the crystal's structure and ground state.", "The magnetic order is undecided, since the lowest states are too close to rank with confidence. DFT often gives a metal weak moments, outside its 4f shells, that the real one lacks, so this one's may not be real."]}, "run_times": {"this_property": ["Our DFT code, r²SCAN single point with independent-particle optics (6 atoms, 1,024 k-points, 53 empty bands, spin-polarised): 5.2 min on 4 vCPUs (AMD EPYC)."]}}